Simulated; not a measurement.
{"formula": "Na4Pm3YS8", "space_group": "R-3m", "property": "relaxed structure and formation energy", "method": {"name": "r²SCAN", "program": "our DFT code", "known_error": "On compounds of trivalent lanthanides with 4f in the core in our tests, it missed measured volumes by 1.5% and five formation enthalpies by 0.1 eV per atom on average. Its competing phases and elements may have used any of our builds. Put on one zero, their energies agreed within 0.13 meV per atom in nine of ten, but about one magnetic run in fifty ended in another state."}, "notes": ["A learned potential took the relaxation's first steps, and DFT finished it. No distortion of lower symmetry was looked for, except any that an order of spins or orbitals brings, so the crystal may be unstable against one.", "The hull is built from a list of measured and predicted phases of these elements, in the same method. Most of those were relaxed by a learned potential and then loosely by DFT, which in a few left the potential's cell as it was.", "The density takes Pm's mass number as 145.", "A label such as Na1 counts that element's sites, in the structure's order.", "Our list of phases has no other structure of this formula, so none was compared.", "Pm is calculated as trivalent, with its 4f electrons held in the core, so their moment and levels are left out. Its PAW file is pslibrary's, regenerated with an added f projector that was set by agreement with VASP.", "Holding 4f in the core leaves false steps in formation energy from one lanthanide to the next. The energy above the hull mostly cancels these steps. A frozen 4f shell overstates the lanthanides' contraction. In our r²SCAN tests against measured cells, insulators' volumes were typically 2% too large with Pr or Nd and 1 to 2% too small with Dy to Tm, against 0.5% too large with Y, La or Lu.", "Promethium has no stable isotope, so this crystal is radioactive.", "The gap in r²SCAN is usually too narrow, but the 4f levels that are left out, above all Pr's and Tb's, can really lie inside a wide gap, and make the real one narrower still."], "caution": "Some of these results are doubtful; see the notes after them.", "structure": {"cell": {"a": 8.127, "c": 19.91}, "sites": [["Na", "3a", 0, 0, 0], ["Na", "9e", 0.5, 0, 0], ["Pm", "9d", 0.5, 0, 0.5], ["Y", "3b", 0, 0, 0.5], ["S", "6c", 0, 0, 0.245], ["S", "18h", 0.1637, 0.8363, 0.5773]], "relaxed_in": "r²SCAN", "before_relaxation": {"source": "a calculated one from the Alexandria database", "space_group": "R-3m", "cell": {"a": 8.146, "c": 20.063}, "sites": [["Na", "3a", 0, 0, 0], ["Na", "9e", 0.5, 0, 0], ["Pm", "9d", 0.5, 0, 0.5], ["Y", "3b", 0, 0, 0.5], ["S", "6c", 0, 0, 0.2443], ["S", "18h", 0.1639, 0.8361, 0.5767]]}}, "values": {"formation_energy_eV_per_atom": -2.106, "energy_above_hull_meV_per_atom": 3, "band_gap_eV": 2.56, "density_g_per_cm3": 3.81, "volume_Å3_per_atom": 23.73, "magnetic_order_without_4f_moments": "none", "dimensions_of_bonding": 3, "is_polar": false, "nearest_neighbours_Å": {"Y–S": 2.77, "Pm–S": 2.82, "Na–S": 2.93}, "neighbours": {"Na1": "6 S at 2.98 Å [NaS₆ octahedron]", "Na2": "6 S at 2.93 Å [NaS₆ octahedron, angles 86 to 94°]", "Pm": "6 S at 2.82 Å [PmS₆ octahedron, angles 86 to 94°]", "Y": "6 S at 2.77 Å [YS₆ octahedron]", "S1": "3 Pm at 2.82 Å and 3 Na at 2.93 Å", "S2": "1 Y at 2.77 Å, 2 Pm at 2.82 Å and 3 Na (2 at 2.93 and 1 at 2.98 Å)"}, "lowest_mixture_of_other_formulas": [{"formula": "NaPmS2", "space_group": "R-3m", "share_of_atoms": 0.75, "formation_energy_eV_per_atom": -2.096, "structure_is_by_analogy": true}, {"formula": "NaYS2", "space_group": "R-3m", "share_of_atoms": 0.25, "formation_energy_eV_per_atom": -2.146, "structure_is_from": "the Materials Project"}], "energy_above_that_mixture_meV_per_atom": 3}, "notes_on_the_results": {"notes": ["Through its 6 S, Na1 shares edges with 6 Na and 6 Pm, and corners with 6 Y. Through its 6 S, Na2 shares edges with 6 Na, 4 Pm and 2 Y, and corners with 6 Pm. Through its 6 S, Pm shares edges with 6 Na, 4 Pm and 2 Y, and corners with 6 Na. Through its 6 S, Y shares edges with 6 Na and 6 Pm, and corners with 6 Na.", "The formation energy is relative to bcc Na, double hcp Pm, hcp Y (ferromagnetic in r²SCAN, unlike the real metal; the moments lower that metal by about 40 meV per Y atom) and orthorhombic S₈.", "No moments survive from a start with parallel spins.", "Whether the band gap is direct is left open, since the calculated cell is nearly 4 copies of a smaller one, whose bands it folds together."]}, "run_times": {"relaxation_and_ground_state": ["The learned potential PET-OMat, first guess at the structure, which DFT may not use (16 atoms): 10 s on 4 vCPUs (AMD EPYC).", "Our DFT code, r²SCAN single point, 2 runs (16 atoms): 12 s (3×3×3 k-mesh, spin-polarised) and 12 s (5×5×5 k-mesh) on 4 vCPUs (Intel Xeon).", "Our DFT code, r²SCAN relaxation (16 atoms, 3×3×3 k-mesh, 6 steps): 19 s on 4 vCPUs (Intel Xeon).", "Our DFT code, r²SCAN single point with band energies (16 atoms, 3×3×3 k-mesh, bands at 35 k-points): 7 s on 16 vCPUs (Intel Xeon).", "Our DFT code, r²SCAN single point with band energies (16 atoms, 3×3×3 k-mesh, bands at 3 k-points): 7 s on 4 vCPUs (Intel Xeon).", "Together these used 5.9 vCPU-minutes."]}}